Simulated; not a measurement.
{"formula": "La12Co5Ru", "space_group": "C2/m", "property": "relaxed structure and formation energy", "method": {"name": "r²SCAN+rVV10", "program": "dft", "known_error": "On layered crystals in our tests, it missed measured formation enthalpies by 0.08 eV per atom and volumes by 1.9% on average. Its competing phases and elements may have used any of our builds. Put on one zero, their energies agreed within 0.13 meV per atom in nine of ten, but about one magnetic run in fifty ended in another state."}, "notes": ["A learned potential took the relaxation's first steps, and DFT finished it. No distortion of lower symmetry was looked for, except any that an order of spins or orbitals brings, so the crystal may be unstable against one.", "The hull is built from a list of measured and predicted phases of these elements, in the same method. Most of those were relaxed by a learned potential and then loosely by DFT, which in a few left the potential's cell as it was.", "In our tests the cohesive energies of 22 transition metals missed by 0.4 eV per atom on average, and a compound carries its elements' errors in proportion.", "The states at the Fermi level are averaged over about 0.1 eV.", "A label such as La1 counts that element's sites, in the structure's order.", "Our list of phases has no other structure of this formula, so none was compared.", "r²SCAN puts the magnetic metals Cr, Fe and Co too low in energy beside many of their compounds, so one that has been made can seem unstable, most of all where that element is among its competing phases. In our tests, the formation energies of CoSb, Co₂P, Zr₂Co, HfCo₂, FeGe, FeSi and Cr₃Si lay about 0.1 to 0.2 eV per atom above measured ones, but those of Pt's alloys with Cr or Fe (CrPt₃, FePt, FePt₃ and Fe₃Pt) lay about as far below."], "values": {"formation_energy_eV_per_atom": 0.032, "energy_above_hull_meV_per_atom": 125, "cohesive_energy_eV_per_atom": 4.55, "band_gap_eV": 0.0, "states_at_fermi_level_per_eV_per_atom": 1.01, "unenhanced_sommerfeld_coefficient_mJ_per_K2_per_mol_of_atoms": 2.38, "density_g_per_cm3": 6.36, "volume_Å3_per_atom": 29.94, "magnetic_order": "none", "list_of_orders": [{"order": "parallel spins", "energy_meV_per_magnetic_atom": -2.8}, {"order": "no moments", "energy_meV_per_magnetic_atom": 0}], "dimensions_of_bonding": 2, "is_polar": false, "nearest_neighbours_Å": {"La–Co": 2.74, "La–Ru": 2.8}, "neighbours": {"La1 and La3": "2 Co at 2.75 to 2.78 Å, 1 Ru at 2.80 to 2.81 Å and 3 La at 3.71 to 3.78 Å", "La2 and La4": "3 Co at 2.74 to 2.76 Å and 3 La at 3.68 to 3.69 Å", "Co1, Co2 and Co3": "6 La at 2.74 to 2.78 Å [octahedron, angles 84 to 96°]", "Ru": "6 La (4 at 2.80 and 2 at 2.81 Å) [octahedron, angles 85 to 95°]"}, "lowest_mixture_of_other_formulas": [{"formula": "LaCo", "space_group": "P6_3/mmc", "share_of_atoms": 0.444, "formation_energy_eV_per_atom": -0.054, "structure_is_from": "our own calculations"}, {"formula": "La4Co", "space_group": "I4_1/amd", "share_of_atoms": 0.278, "formation_energy_eV_per_atom": -0.035, "structure_is_from": "Alexandria"}, {"formula": "La4Ru", "space_group": "I4_1/amd", "share_of_atoms": 0.278, "formation_energy_eV_per_atom": -0.214, "structure_is_from": "Alexandria"}], "energy_above_that_mixture_meV_per_atom": 125}, "structure": {"cell": {"a": 7.095, "b": 12.231, "c": 12.638, "beta": 100.67}, "sites": [["La", "4i", 0.1227, 0, 0.3826], ["La", "4i", 0.2965, 0, 0.8857], ["La", "8j", 0.1287, 0.3305, 0.3821], ["La", "8j", 0.2044, 0.1662, 0.1137], ["Co", "2a", 0, 0, 0], ["Co", "4g", 0, 0.3337, 0], ["Co", "4h", 0, 0.1668, 0.5], ["Ru", "2d", 0, 0.5, 0.5]], "relaxed_in": "r²SCAN+rVV10", "before_relaxation": {"source": "a calculated one from the Alexandria database", "space_group": "C2/m", "cell": {"a": 7.094, "b": 12.318, "c": 13.013, "beta": 100.14}, "sites": [["La", "4i", 0.1241, 0, 0.3836], ["La", "4i", 0.2987, 0, 0.8869], ["La", "8j", 0.1313, 0.3312, 0.3837], ["La", "8j", 0.2017, 0.1665, 0.1129], ["Co", "2a", 0, 0, 0], ["Co", "4g", 0, 0.3335, 0], ["Co", "4h", 0, 0.1668, 0.5], ["Ru", "2d", 0, 0.5, 0.5]]}}, "notes_on_the_results": {"notes": ["The strongest bonds, judged by their lengths, form layers, and the shortest contact between those is La–La at 4.06 Å.", "The formation energy is relative to double hcp La, ferromagnetic fcc Co (lower in r²SCAN+rVV10 than its usual form) and hcp Ru.", "The relaxed crystal is itself among the listed phases, one from Alexandria.", "No state is clearly lower than this one, of those found from 11 collinear starts. The list's distances and energies, per magnetic atom, are from rougher runs with fewer k-points, on the structure relaxed from parallel spins. With the two compared states relaxed and with the full k-points, the lowest of them lies 0.9 meV per magnetic atom below this state, which is too little to count. The atoms that count as magnetic here are 2/5 of the Co."]}, "run_times": {"relaxation_and_ground_state": ["The learned potential PET-OMat, first guess at the structure, which DFT may not use (18 atoms): 12 s on 4 vCPUs (AMD EPYC).", "r²SCAN+rVV10 single point, 15 runs (18 atoms): from 12 s (63 k-points, light settings) to 2.6 min (168 k-points, spin-polarised) on 16 vCPUs (AMD EPYC), summing to 11 min.", "r²SCAN+rVV10 relaxation, 2 runs (18 atoms, 75 k-points, spin-polarised, 5 steps): 2.1 to 2.4 min each on 16 vCPUs (AMD EPYC).", "r²SCAN+rVV10 single point with band energies (18 atoms, 96 k-points, bands at 162 k-points): 70 s on 16 vCPUs (AMD EPYC).", "Together these used 4.4 vCPU-hours."]}}